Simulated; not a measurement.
{"formula": "La5Au2O2", "space_group": "Fmmm", "property": "relaxed structure and formation energy", "method": {"name": "r²SCAN+rVV10", "program": "our DFT code", "known_error": "On compounds with a large volume per atom in our tests, it missed measured formation enthalpies by 0.06 eV per atom and volumes by 1.7% on average. Its competing phases and elements may have used any of our builds. Put on one zero, their energies agreed within 0.13 meV per atom in nine of ten, but about one magnetic run in fifty ended in another state."}, "notes": ["A learned potential took the relaxation's first steps, and DFT finished it. No distortion of lower symmetry was looked for, except any that an order of spins or orbitals brings, so the crystal may be unstable against one.", "The values with spin–orbit coupling rest on a further run, with no atom moved and the spins started along c. All the others leave it out. In our tests on six compounds, our DFT code and VASP differed by 0.01 eV per atom on average in the coupling's effect on the formation energy.", "The hull is built from a list of measured and predicted phases of these elements, in the same method. Most of those were relaxed by a learned potential and then loosely by DFT, which in a few left the potential's cell as it was.", "In our tests the cohesive energies of 22 transition metals missed by 0.4 eV per atom on average, and a compound carries its elements' errors in proportion.", "The states at the Fermi level are averaged over about 0.1 eV.", "A label such as La1 counts that element's sites, in the structure's order.", "The formation energy is relative to double hcp La, fcc Au and O₂ molecules.", "Our list of phases has no other structure of this formula, so none was compared."], "caution": "Some of these results are doubtful; see the notes after them.", "values": {"formation_energy_eV_per_atom": -1.749, "energy_above_hull_meV_per_atom": 39, "cohesive_energy_eV_per_atom": 5.58, "band_gap_eV": 0.0, "states_at_fermi_level_per_eV_per_atom": 0.57, "unenhanced_sommerfeld_coefficient_mJ_per_K2_per_mol_of_atoms": 1.34, "density_g_per_cm3": 7.87, "volume_Å3_per_atom": 26.25, "magnetic_order": "ferromagnetic", "kind_of_order_is_decided_in_this_method": false, "net_moment_μB_per_formula_unit": 0.64, "formation_energy_with_spin_orbit_eV_per_atom": -1.765, "band_gap_with_spin_orbit_eV": 0.0, "states_at_fermi_level_with_spin_orbit_per_eV_per_atom": 0.59, "dimensions_of_bonding": 3, "is_polar": false, "nearest_neighbours_Å": {"La–O": 2.36, "La–Au": 2.95}, "neighbours": {"La1 and La3": "2 O at 2.50 to 2.51 Å (163 to 180° apart), 4 Au at 3.11 to 3.28 Å and 8 La at 3.54 to 3.79 Å", "La2": "2 O at 2.42 Å (81° apart), 2 Au at 2.95 Å and 5 La (1 at 3.68 and 4 at 3.92 Å)", "La4": "2 O at 2.36 and 2.78 Å (141° apart), 2 Au at 3.26 Å and 7 La at 3.69 to 4.00 Å [2 more Au at 3.99 Å]", "Au": "7 La at 2.95 to 3.28 Å", "O1": "6 La (2 at 2.50, 2 at 2.51 and 2 at 2.78 Å) [OLa₆ octahedron, uneven bonds]", "O2": "4 La (2 at 2.36 and 2 at 2.42 Å) [OLa₄ tetrahedron, angles 99 to 116°]"}, "shortest_distances_of_other_pairs_Å": {"Au–Au": 3.88}, "lowest_mixture_of_other_formulas": [{"formula": "La2Au", "space_group": "Pnma", "share_of_atoms": 0.556, "formation_energy_eV_per_atom": -0.61, "structure_is_from": "the Materials Project"}, {"formula": "La2O3", "space_group": "P-3m1", "share_of_atoms": 0.37, "formation_energy_eV_per_atom": -3.738, "structure_is_from": "the Materials Project"}, {"formula": "LaAu", "space_group": "Cmcm", "share_of_atoms": 0.074, "formation_energy_eV_per_atom": -0.87, "structure_is_from": "the Materials Project"}], "energy_above_that_mixture_meV_per_atom": 39}, "structure": {"cell": {"a": 9.881, "b": 10.05, "c": 19.034}, "sites": [["La", "8f", 0.25, 0.25, 0.25], ["La", "8h", 0, 0.1831, 0], ["La", "8i", 0, 0, 0.2301], ["La", "16n", 0.2144, 0, 0.395], ["Au", "16m", 0, 0.2321, 0.3515], ["O", "8d", 0.25, 0, 0.25], ["O", "8g", 0.159, 0, 0]], "relaxed_in": "r²SCAN+rVV10", "before_relaxation": {"source": "a calculated one from the Alexandria database", "space_group": "Fmmm", "cell": {"a": 9.925, "b": 10.142, "c": 19.207}, "sites": [["La", "8f", 0.25, 0.25, 0.25], ["La", "8h", 0, 0.1801, 0], ["La", "8i", 0, 0, 0.2303], ["La", "16n", 0.2131, 0, 0.3946], ["Au", "16m", 0, 0.2304, 0.3525], ["O", "8d", 0.25, 0, 0.25], ["O", "8g", 0.1633, 0, 0]]}}, "notes_on_the_results": {"notes": ["The relaxed crystal is itself among the listed phases, one from Alexandria.", "The magnetic order is undecided, since a rougher run with opposed spins, which are slight within the atomic spheres, ended near or below parallel spins and wasn't followed up. DFT often gives a metal weak moments that the real one lacks, so this one's may not be real."]}, "run_times": {"relaxation_and_ground_state": ["The learned potential PET-MAD, first guess at the structure, which DFT may not use (18 atoms): 10 s on 4 vCPUs (AMD EPYC).", "Our DFT code, r²SCAN+rVV10 single point, 4 runs (18 atoms): from 13 s (75 k-points, spin-polarised, light settings) to 36 s (192 k-points, spin-polarised) on 16 vCPUs (AMD EPYC), summing to 84 s.", "Our DFT code, r²SCAN+rVV10 single point (18 atoms, 75 k-points, light settings): 3 s on one H100 GPU.", "Our DFT code, r²SCAN+rVV10 single point, 7 runs (spin-polarised, light settings): from 34 s (18 atoms, 75 k-points) to 3.9 min (36 atoms, 32 k-points) on 4 vCPUs, summing to 12 min.", "Our DFT code, r²SCAN+rVV10 relaxation (18 atoms, 96 k-points, spin-polarised, 5 steps): 5 s on one H100 GPU.", "Our DFT code, r²SCAN+rVV10 relaxation (18 atoms, 96 k-points, 5 steps): 16 s on 16 vCPUs (AMD EPYC).", "Our DFT code, r²SCAN+rVV10 single point with band energies (18 atoms, 192 k-points, bands at 102 k-points, spin-polarised): 60 s on 16 vCPUs (Intel Xeon 6975P-C).", "Our DFT code, r²SCAN+rVV10 single point with density of states (18 atoms, 45 k-points, 360-point k-mesh for the density of states, spin-polarised): 1.9 min on 4 vCPUs (Intel Xeon 6975P-C).", "Our DFT code, r²SCAN+rVV10+SOC single point with density of states (18 atoms, 45 k-points, 360-point k-mesh for the density of states): 7.9 min on 16 vCPUs (AMD EPYC).", "Together these used 3.8 vCPU-hours and 8 s of an H100."]}}